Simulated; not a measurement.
{"formula": "Nb2Br8Cl", "space_group": "P-1", "property": "effective masses", "method": {"name": "r²SCAN+rVV10 without spin–orbit coupling or phonons, as the bare bands' conductivity masses, averaged over each edge's carriers at 300 K", "program": "The DFT code and BoltzTraP2 26.3.1", "known_error": "We have no test on magnets, whose masses depend strongly on the functional."}, "notes": ["A carrier's mass is the harmonic mean over directions.", "The distance to the next band is the least at one k-point, among the states within 0.1 eV of the edge.", "The moments are held in their order, which a real crystal may have lost at 300 K. Another order, even of nearly the same energy, can halve or double a heavy mass.", "Values are capped at 50 mₑ. A heavier mass is only rough, and the interpolation's noise can make it far too light.", "The remaining notes are on the crystal's structure and ground state.", "Without a U, the gap in r²SCAN+rVV10 of a compound with moments on an open d shell can be several times too narrow.", "r²SCAN+rVV10 can choose the wrong magnetic order, or give one to a crystal that really has none."], "structure": {"cell": {"a": 6.611, "b": 7.423, "c": 7.949, "alpha": 76.69, "beta": 77.83, "gamma": 74.02}, "sites": [["Nb", "2i", 0.1179, 0.8796, 0.2884], ["Br", "2i", 0.1838, 0.2739, 0.6271], ["Br", "2i", 0.1965, 0.8037, 0.6015], ["Br", "2i", 0.3408, 0.1134, 0.1967], ["Br", "2i", 0.3883, 0.6056, 0.2056], ["Cl", "1a", 0, 0, 0]], "relaxed_in": "r²SCAN+rVV10", "starting_structure": "a calculated one from the Alexandria database"}, "values": {"electron_mass_mₑ": 1.8, "electron_masses_by_direction_mₑ": {"at 4° from [1−11]": 0.7, "along [1−1−1]": 4.1, "at 17° from [110]": "over 50"}, "electron_density_of_states_mass_mₑ": 3.8, "effective_density_of_conduction_states_at_300_K_per_cm3": 1.9e+20, "distance_to_the_next_conduction_band_of_its_spin_eV": 0.17, "hole_mass_mₑ": 1.6, "hole_masses_by_direction_mₑ": {"at 2° from [1−11]": 0.57, "at 6° from [1−1−1]": 11, "at 17° from [110]": "over 50"}, "hole_density_of_states_mass_mₑ": 5.4, "effective_density_of_valence_states_at_300_K_per_cm3": 3.1e+20, "distance_to_the_next_valence_band_of_its_spin_eV": 1.35}, "ground_state": {"method": "r²SCAN+rVV10", "program": "dft", "energy_above_hull_meV_per_atom": 73, "magnetic_order": "antiferromagnetic"}, "notes_on_the_results": {"notes": ["Electrons: 0.70 mₑ at 4° from [1−11], 4.06 along [1−1−1] and 220 at 17° from [110], with a harmonic mean of 1.78. Their density-of-states mass, with all bands and valleys, is 3.79 mₑ. At the edge's own wavevector, the next band of its spin lies 0.36 eV higher. Among the states within 0.1 eV of the edge, that vertical distance falls to about 0.17 eV.", "Holes: 0.57 mₑ at 2° from [1−11], 11.0 at 6° from [1−1−1] and 280 at 17° from [110], with a harmonic mean of 1.61. Their density-of-states mass, with all bands and valleys, is 5.40 mₑ. At the edge's own wavevector, the next band of its spin lies 1.46 eV lower. Among the states within 0.1 eV of the edge, that vertical distance falls to about 1.35 eV.", "The magnetic cell is twice as large as the crystal's primitive cell. That folds the bands, so the next band can be the same one, brought from another wavevector.", "The remaining notes are on the crystal's structure and ground state.", "The crystal's relaxation began in space group C2/m with 11 atoms in the primitive cell, and didn't keep that symmetry."]}, "run_times": {"this_property": ["r²SCAN+rVV10 single point with band energies, 6 runs (22 atoms, 64 k-points, spin-polarised): from 25 s (bands at 1 k-point) to 2.1 min (bands at 320 k-points) on 16 vCPUs (Intel Xeon), summing to 7.8 min.", "BoltzTraP2, band interpolation and Boltzmann transport (22 atoms, 8 bands, 564 irreducible k-points): 4 s on 4 vCPUs (Intel Xeon).", "Together these used 2.1 vCPU-hours."]}}